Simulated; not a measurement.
{"formula": "TiNb4Zn", "space_group": "P4/mmm", "property": "relaxed structure and formation energy", "method": {"name": "r²SCAN", "program": "dft", "known_error": "On alloys and other crystals with few anions or none in our tests, it missed measured formation enthalpies by 0.05 eV per atom and volumes by 1.5% on average. Its competing phases and elements may have used any of our builds. Put on one zero, their energies agreed within 0.13 meV per atom in nine of ten, but about one magnetic run in fifty ended in another state."}, "notes": ["A learned potential took the relaxation's first steps, and DFT finished it. No distortion of lower symmetry was looked for, except any that an order of spins or orbitals brings, so the crystal may be unstable against one.", "The hull is built from a list of measured and predicted phases of these elements, in the same method. Most of those were relaxed by a learned potential and then loosely by DFT, which in a few left the potential's cell as it was.", "In our tests the cohesive energies of 22 transition metals missed by 0.4 eV per atom on average, and a compound carries its elements' errors in proportion.", "The states at the Fermi level are averaged over about 0.1 eV.", "A label such as Nb1 counts that element's sites, in the structure's order.", "The formation energy is relative to ω-Ti (lower in r²SCAN than its usual form), bcc Nb and hcp Zn.", "Our list of phases has no other structure of this formula, so none was compared."], "values": {"formation_energy_eV_per_atom": 0.012, "energy_above_hull_meV_per_atom": 100, "cohesive_energy_eV_per_atom": 5.3, "band_gap_eV": 0.0, "states_at_fermi_level_per_eV_per_atom": 1.28, "unenhanced_sommerfeld_coefficient_mJ_per_K2_per_mol_of_atoms": 3.02, "density_g_per_cm3": 7.8, "volume_Å3_per_atom": 17.21, "magnetic_order": "none", "dimensions_of_bonding": 3, "is_polar": false, "nearest_neighbours_Å": {"Nb–Zn": 2.8, "Nb–Nb": 2.81, "Ti–Nb": 2.87}, "neighbours": {"Ti": "10 Nb (8 at 2.87 and 2 at 3.06 Å) and 4 Ti at 3.38 Å", "Nb1": "4 Zn at 2.80 Å, 9 Nb (4 at 2.81, 1 at 2.91 and 4 at 3.38 Å) and 1 Ti at 3.06 Å", "Nb2": "9 Nb (4 at 2.81, 1 at 3.17 and 4 at 3.38 Å), 4 Ti at 2.87 Å and 1 Zn at 2.93 Å", "Zn": "10 Nb (8 at 2.80 and 2 at 2.93 Å)"}, "shortest_distances_of_other_pairs_Å": {"Zn–Zn": 3.38}, "lowest_mixture_of_other_formulas": [{"formula": "Nb", "share_of_atoms": 0.667}, {"formula": "TiZn", "space_group": "P4/mmm", "share_of_atoms": 0.333, "formation_energy_eV_per_atom": -0.263, "structure_is_by_analogy": true}], "energy_above_that_mixture_meV_per_atom": 100}, "structure": {"cell": {"a": 3.383, "c": 9.024}, "sites": [["Ti", "1a", 0, 0, 0], ["Nb", "2g", 0, 0, 0.339], ["Nb", "2h", 0.5, 0.5, 0.1757], ["Zn", "1d", 0.5, 0.5, 0.5]], "relaxed_in": "r²SCAN", "before_relaxation": {"source": "a calculated one from the Alexandria database", "space_group": "P4/mmm", "cell": {"a": 3.399, "c": 9.09}, "sites": [["Ti", "1a", 0, 0, 0], ["Nb", "2g", 0, 0, 0.3374], ["Nb", "2h", 0.5, 0.5, 0.1749], ["Zn", "1d", 0.5, 0.5, 0.5]]}}, "notes_on_the_results": {"notes": ["No lower state came from starting with parallel or opposed spins."]}, "run_times": {"relaxation_and_ground_state": ["The learned potential PET-MAD, first guess at the structure, which DFT may not use (6 atoms): 10 s on 4 vCPUs (Intel Xeon).", "r²SCAN single point, 20 runs: from 6 s (6 atoms, 100 k-points, spin-polarised) to 70 s (12 atoms, 200 k-points, spin-polarised, light settings) on 4 vCPUs, summing to 8.5 min.", "r²SCAN single point, 2 runs (spin-polarised): 15 s (12 atoms, 432 k-points) and 23 s (24 atoms, 121 k-points, light settings) on 16 vCPUs (AMD EPYC).", "r²SCAN relaxation (6 atoms, 384 k-points, 6 steps): 9 s on 4 vCPUs (AMD EPYC).", "r²SCAN relaxation, 2 runs (4 steps): 6 s (6 atoms, 864 k-points) and 46 s (12 atoms, 432 k-points, spin-polarised) on 16 vCPUs.", "r²SCAN single point with band energies (6 atoms, 384 k-points, bands at 205 k-points): 16 s on 4 vCPUs (Intel Xeon).", "Together these used 60 vCPU-minutes."]}}